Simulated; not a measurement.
{"formula": "Cs3GeF7", "space_group": "P4/mbm", "property": "dielectric response", "method": {"name": "r²SCAN perturbation theory, at 0 K", "program": "dft", "known_error": "In our tests against measurements, in r²SCAN, electronic permittivities of main-group and closed-shell compounds were typically 4% too high (65 crystals), and static ones under 20 were 4% off (85, mostly measured at room temperature)."}, "notes": ["The indices and the reflectance, at normal incidence, hold well below the gap and above the vibrations, and the polarisability is by Clausius and Mossotti's relation. A single permittivity is a mean over directions, and the single index and the reflectance follow from the mean electronic permittivity. The principal indices are listed lowest first, and the birefringence is their spread.", "Tensors have x along a and y in the plane of a and b, and a Born tensor is that of the atom at its site's listed position, with a row for each direction of the field. An element's sites are numbered in the structure's order.", "The listed frequencies are harmonic, at Γ and transverse, with each degenerate set given once. Stability away from Γ wasn't calculated.", "The remaining notes are on the crystal's structure and ground state.", "The gap of a halide in r²SCAN is typically 25 to 35% too narrow, by our tests."], "values": {"static_permittivity": 8.04, "electronic_permittivity": 2.2, "ionic_permittivity": 5.84, "refractive_index": 1.48, "principal_refractive_indices": [1.481, 1.481, 1.488], "birefringence": 0.007, "reflectance_below_the_gap": 0.038, "electronic_polarisability_Å3_per_formula_unit": 14.9, "static_permittivity_tensor": [[7.58, 0, 0], [0, 7.58, 0], [0, 0, 8.98]], "electronic_permittivity_tensor": [[2.19, 0, 0], [0, 2.19, 0], [0, 0, 2.21]], "born_charges_e": [{"site": "Cs1", "mean": 1.32, "tensor": [[1.31, 0.01, 0], [-0.01, 1.31, 0], [0, 0, 1.35]]}, {"site": "Cs2", "mean": 1.35, "tensor": [[1.34, -0.02, 0], [-0.02, 1.34, 0], [0, 0, 1.36]]}, {"site": "Ge", "mean": 3.57, "tensor": [[3.47, 0.05, 0], [0.05, 3.47, 0], [0, 0, 3.75]]}, {"site": "F1", "mean": -1.29, "tensor": [[-1.31, 0.02, 0], [-0.02, -1.31, 0], [0, 0, -1.24]]}, {"site": "F2", "mean": -1.03, "tensor": [[-1.09, -0.22, 0], [-0.22, -1.09, 0], [0, 0, -0.93]]}, {"site": "F3", "mean": -1.06, "tensor": [[-0.99, -0.14, 0.23], [-0.14, -0.99, 0.23], [0.24, 0.24, -1.18]]}], "infrared_active_frequencies_cm-1": [42, 50, 51, 60, 80, 83, 90, 105, 125, 166, 208, 221, 335, 338, 344, 582, 585, 606], "permittivity_that_each_adds": [0.68, 0.32, 0.75, 0.26, 0.13, 0.55, 0.82, 0.77, 0.98, 0.05, 0.0, 0.0, 0.21, 0.11, 0.0, 0.13, 0.08, 0.0], "other_optical_frequencies_cm-1": [43, 45, 57, 66, 66, 66, 75, 76, 82, 86, 86, 89, 93, 203, 205, 216, 314, 315, 315, 316, 323, 337, 471, 475, 488, 586, 608, 608], "highest_polar_longitudinal_frequency_cm-1": 620}, "structure": {"cell": {"a": 8.349, "c": 6.26}, "sites": [["Cs", "2a", 0, 0, 0], ["Cs", "4h", 0.1924, 0.6924, 0.5], ["Ge", "2d", 0, 0.5, 0], ["F", "2b", 0, 0, 0.5], ["F", "4g", 0.1527, 0.6527, 0], ["F", "8k", 0.3924, 0.8924, 0.2054]], "relaxed_in": "r²SCAN", "starting_structure": "a measured one from the Crystallography Open Database"}, "ground_state": {"method": "r²SCAN", "program": "dft", "energy_above_hull_meV_per_atom": 0, "magnetic_order": "none"}, "notes_on_the_results": {"notes": ["Of the 5.84 that the ions add to the mean permittivity, 0.98 comes from the vibration at 125 cm⁻¹ (kinetic energy 95% F), 0.82 from that at 90 cm⁻¹ (42% Cs, 36% F and 21% Ge) and 0.77 from that at 105 cm⁻¹ (49% Cs, 36% F and 14% Ge). The lowest vibration that adds 0.1 or more is at 42 cm⁻¹ (80% Cs and 12% F), and adds 0.68. The polar vibrations' mean frequency, weighted by what each adds and taken over inverse squares, is 69 cm⁻¹.", "The lowest optical vibration's kinetic energy is 80% Cs and 12% F, and the highest one's 100% F.", "The structure's symmetry forbids piezoelectricity."]}, "run_times": {"this_property": ["r²SCAN DFPT Γ-point phonons, permittivity and Born charges with their ground state (22 atoms, 24 k-points, further k-points of its own for the field's response): 38 s on 16 vCPUs (AMD EPYC)."]}}